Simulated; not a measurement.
{"formula": "Pt6Cu5", "space_group": "P1", "property": "plasma frequency and Fermi velocity", "method": {"name": "r²SCAN", "program": "The DFT code and BoltzTraP2 26.3.1", "known_error": "In our tests on 28 metals, its plasma frequencies missed the measured ones by 13% in the median and were mostly too high, most of all in the magnets Fe and FeSn, at 1.7 and 2.6 times the measured."}, "notes": ["BoltzTraP2 interpolated the bands from 5548 irreducible k-points. The sums over the Fermi surface are at 300 K, without spin–orbit coupling. The plasma frequency is Drude's, unscreened. All electrons are taken to have one mean free path λ, which isn't calculated. Correlations that make electrons heavier are left out."], "structure": {"cell": {"a": 4.68, "b": 5.99, "c": 6.001, "alpha": 107.31, "beta": 104.99, "gamma": 97.41}, "sites": [["Pt", "1a", 0, 0, 0], ["Pt", "1a", 0.0843, 0.7954, 0.3612], ["Pt", "1a", 0.1761, 0.6105, 0.7334], ["Pt", "1a", 0.3632, 0.2575, 0.4631], ["Pt", "1a", 0.5455, 0.8969, 0.1826], ["Pt", "1a", 0.6341, 0.7097, 0.55], ["Cu", "1a", 0.2731, 0.436, 0.0898], ["Cu", "1a", 0.4564, 0.0853, 0.826], ["Cu", "1a", 0.7248, 0.5207, 0.9138], ["Cu", "1a", 0.8108, 0.3481, 0.2701], ["Cu", "1a", 0.9049, 0.1694, 0.6433]], "relaxed_in": "r²SCAN", "starting_structure": "a calculated one from the Alexandria database"}, "values": {"plasma_frequency_eV": 3.34, "rms_fermi_velocity_1e5_m_per_s": 3.03, "resistivity_times_mean_free_path_1e-16_ohm_m2": 15.3, "lowest_plasma_frequency_eV": 2.76, "highest_plasma_frequency_eV": 3.93, "resistivity_times_mean_free_path_along_best_axis_1e-16_ohm_m2": 11.8, "resistivity_times_mean_free_path_along_worst_axis_1e-16_ohm_m2": 20.9}, "ground_state": {"method": "r²SCAN", "program": "dft", "energy_above_hull_meV_per_atom": 46, "magnetic_order": "none"}, "notes_on_the_results": {"notes": ["The plasma frequency is 3.93 eV at 22° from [01−1], 3.22 at 26° from [110] and 2.76 at 6° from [1−1−1], with a root mean square of 3.34. On their own k-mesh, these sums have 0.64 states per eV and atom at the Fermi level.", "The resistivity times λ is 11.8 × 10⁻¹⁶ Ω m² at 17° from [101], 15.8 at 15° from [110] and 20.9 at 10° from [1−1−1], with a harmonic mean of 15.3."]}, "run_times": {"this_property": ["r²SCAN single point with band energies, 15 runs (11 atoms, 336 k-points): from 34 s (bands at 246 k-points) to 75 s (bands at 651 k-points) on 16 vCPUs, summing to 14 min.", "BoltzTraP2, band interpolation and Boltzmann transport, 3 runs (11 atoms, 8 bands): from 6 s (246 irreducible k-points) to 15 s (1,951 irreducible k-points) on 4 vCPUs (AMD EPYC), summing to 30 s.", "BoltzTraP2, band interpolation and Boltzmann transport (11 atoms, 8 bands, 5,548 irreducible k-points): 63 s on 32 vCPUs (AMD EPYC).", "Together these used 4.4 vCPU-hours."]}}